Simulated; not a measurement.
{"formula": "Al4CO4", "space_group": "Cmc2_1", "property": "band gap", "method": {"name": "HSE06, without phonons or spin–orbit coupling, but for the values that name the coupling", "program": "dft"}, "notes": ["HSE06's band edges were sought on its k-mesh, at points where the ground state's bands lie at or near their edges, and where its own levels pointed to a narrower gap. So a place that symmetry doesn't fix is usually taken from those bands, and is only rough.", "Coordinates of k are in the reciprocal axes of the conventional cell."], "structure": {"cell": {"a": 5.737, "b": 8.538, "c": 9.095}, "sites": [["Al", "4a", 0, 0.0619, 0], ["Al", "4a", 0, 0.3986, 0.0804], ["Al", "8b", 0.2288, 0.3359, 0.7904], ["C", "4a", 0, 0.1952, 0.1747], ["O", "4a", 0, 0.1952, 0.8448], ["O", "4a", 0, 0.4419, 0.7008], ["O", "8b", 0.2449, 0.0652, 0.4661]], "relaxed_in": "r²SCAN", "starting_structure": "a measured one from the Crystallography Open Database"}, "values": {"band_gap_eV": 5.18, "gap_type": "indirect", "valence_top_at": "near k = (0.62, 0.04, 0.46)", "conduction_bottom_at": "Γ", "least_direct_gap_eV": 5.31, "least_direct_gap_at": "Γ", "band_gap_with_spin_orbit_eV": 5.18}, "ground_state": {"method": "r²SCAN", "program": "dft", "energy_above_hull_meV_per_atom": 0, "band_gap_eV": 4.34, "magnetic_order": "none"}, "notes_on_the_results": {"notes": ["Spin–orbit coupling doesn't change the gap in r²SCAN on this structure, and so is taken not to change HSE06's."], "on_the_method": {"known_error": "In our tests on crystals other than halides to which it gave 4 to 6 eV, HSE06 missed 14 measured band gaps by 0.4 eV on average, nearly always too narrow, and 28 edges of absorption by as much, either way."}}, "run_times": {"this_property": ["HSE06 single point with band energies (18 atoms, 32 k-points, bands at 2 k-points): 31 s on 16 vCPUs (Intel Xeon).", "r²SCAN+SOC single point with band energies (18 atoms, 48 k-points, with a search for the band edges): 3.5 min on 16 vCPUs (AMD EPYC).", "Together these used 64 vCPU-minutes.", "Of these, the runs added for a study of the band edges with spin–orbit coupling used 56 vCPU-minutes."]}}